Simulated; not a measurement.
{"material": "amorphous SiO₂/largely crystalline HfO₂ with an oxide layer of 75% In and 25% Ti", "family": "dipole layers between amorphous silica and largely crystalline hafnia", "design": {"dopant": "In", "codopant": "Ti", "share": 25}, "added_cations_1e14_per_cm2": {"In": 5.44, "Ti": 1.81}, "method": "Learned potentials made this structure. NEP89 quenched the two films, and PET-MAD relaxed them, and then, with every mass set to 25 u, melted the middle of the stack at 5000 K, held it at 3200 K for 4.5 ps, cooled it to 1400 K in 9 ps and then to 100 K, and relaxed it. r²SCAN at 500 eV (PAW, Γ point, dipole correction) then relaxed it for up to 12 steps, towards 0.12 eV/Å. Atoms tagged 0 stayed where the potentials put them, and those tagged 2 moved as one body. The undoped stacks' and crystalline oxides' values were calculated beforehand in the DFT code, with the same PAW files. A threshold shift is the vacuum step of a blank, which is the same stack with a layer of HfO₂, less this stack's.", "check_against_measurements": "This method missed its check: for six elements, differences between mean shifts were 0.32 V off, where 0.25 was allowed and predicting no change gives 0.44. That supports a large change's direction, and not its size. The other quantities are unchecked. No measured shift was compared for In. Measured with Ti alone, in other stacks: about +0.25 V for 1 nm of its oxide (Maeng et al., Applied Physics Letters 96, 082905, 2010).", "limits": "There is no silicon channel, gate metal or fixed charge, and the layer was put at the interface by hand. The potentials have no explicit long-range electrostatics. PET-MAD's energies favour large dipoles more than r²SCAN's do, so it probably exaggerates differences between layers. The slab's free faces can set its gap. The melt's height is fixed by an assumed volume for each oxide, which the added thickness mostly repeats.", "note": "This is one small glass. Its step scatters from glass to glass by 0.6 to 1.2 V, depending on the layer, so only the mean of many is a prediction. A state's shares are as the DFT code divides it among the atoms, and another division would give other shares.", "zero_of_the_shifts": "The blank only adds HfO₂ to HfO₂, which should shift nothing, yet its vacuum step lies 0.26 ± 0.05 V from that of the stack with no layer, for an unknown cause. So the zero of these shifts is unsure by about that much, and those from the blank were mostly more negative than the measured ones. This layer's mean shift is negative from the blank and positive from the stack with no layer, so the calculation doesn't show which way it moves a threshold.", "threshold_shift_of_all_cells_V": {"mean": -0.043, "standard_error": 0.065, "cells": 127, "mean_from_the_stack_with_no_layer": 0.22}, "r2SCAN": {"vacuum_step_hafnia_less_silica_eV": -1.722, "slab_gap_eV": 3.112, "highest_filled_state_shares": {"Si": 0.01, "O": 0.94, "Hf": 0.04, "In": 0.01, "Ti": 0.0}, "lowest_empty_state_shares": {"Si": 0.02, "O": 0.3, "Hf": 0.01, "In": 0.14, "Ti": 0.53}, "threshold_shift_V": -0.19, "largest_force_left_eV_per_angstrom": 0.1, "dopants": {"In": {"effective_coordination_number": 4.66, "oxygen_bond_angstrom": 2.141, "share_of_its_oxygens_on_Si": 0.52, "share_of_its_oxygens_on_Hf": 0.33}, "Ti": {"effective_coordination_number": 4.77, "oxygen_bond_angstrom": 1.922, "share_of_its_oxygens_on_Si": 0.45, "share_of_its_oxygens_on_Hf": 0.36}}, "Si_O_Si_bridges": 40, "oxygens_on_one_Si": 16, "O_O_bonds": 0}, "structure_from_the_learned_potentials": {"cell_angstrom": [10.5, 10.5, 29.0], "elements": "Si Si O O O O Si Si O Si Si Si O O Si O O O O O Si Si Si O Si Si O O Si Si O Si O O O O O Si Si O O O O O O O O O O O Si O Si O O O Si O O O Si O O O O O O O O Si Si O O O O O O O O Hf Hf O Hf Hf O O Hf O O Hf Hf O O O Hf O O O O O O O Hf O O Hf Hf Hf Hf O O Hf Hf O O O Hf Hf O O O O O O Hf O O Hf Hf O O O O Hf O O Hf O O O Hf O Hf O In O O O In O O O In O O In O O Ti O O In In O Ti", "tags": "010100010111011111010101011000001110111100011011101101011010000110011010122222112222222112211212121211111112222112212221112122121212211111221111111111111111111111111", "positions_angstrom": [[0.085, 1.847, 6.389], [1.039, 8.101, 9.434], [5.733, 1.923, 9.052], [10.324, 4.666, 12.223], [9.48, 2.924, 5.758], [9.494, 8.159, 6.329], [8.336, 3.964, 6.385], [8.829, 8.985, 12.384], [6.788, 7.422, 6.1], [2.826, 2.168, 11.193], [6.74, 1.899, 10.4], [4.935, 0.338, 12.237], [6.843, 3.628, 5.81], [5.515, 3.995, 13.99], [4.458, 8.018, 11.299], [4.745, 4.707, 16.402], [5.951, 8.037, 11.92], [10.264, 9.246, 13.16], [8.656, 5.58, 6.281], [8.163, 7.614, 12.992], [0.212, 9.227, 6.68], [0.189, 3.239, 11.556], [4.4, 2.756, 8.657], [1.943, 0.876, 10.898], [8.275, 7.118, 6.761], [8.839, 7.397, 9.81], [1.328, 8.556, 10.923], [4.267, 8.167, 5.318], [3.259, 9.254, 6.068], [3.869, 7.798, 8.436], [1.657, 8.867, 5.957], [5.261, 3.991, 6.071], [0.205, 9.591, 16.277], [7.932, 6.41, 10.697], [0.03, 6.394, 13.826], [4.216, 2.88, 5.446], [3.953, 9.542, 11.795], [7.245, 7.782, 16.601], [7.092, 6.895, 11.992], [3.575, 3.029, 10.01], [1.594, 2.156, 5.84], [10.28, 0.24, 6.193], [2.362, 7.375, 8.864], [4.771, 8.03, 9.728], [8.16, 10.358, 12.923], [8.092, 7.309, 8.381], [8.225, 1.804, 9.727], [3.998, 1.664, 12.246], [6.773, 3.056, 11.651], [3.715, 9.208, 7.639], [6.734, 4.153, 12.897], [8.855, 8.78, 10.746], [5.203, 6.975, 5.997], [6.289, 5.572, 12.308], [8.313, 3.641, 7.966], [8.254, 9.572, 20.058], [9.797, 4.877, 13.734], [0.012, 2.103, 7.991], [10.363, 6.96, 9.538], [4.516, 6.73, 7.437], [3.172, 1.799, 6.117], [5.078, 5.465, 5.372], [3.427, 1.845, 7.728], [9.935, 2.049, 12.365], [10.186, 3.432, 10.037], [3.462, 0.288, 5.561], [4.916, 3.97, 7.684], [5.298, 10.374, 13.752], [6.16, 0.587, 11.21], [9.313, 2.744, 8.859], [4.583, 5.095, 14.838], [0.502, 9.185, 8.299], [0.308, 1.095, 17.838], [4.326, 4.362, 21.869], [1.85, 2.606, 23.627], [4.659, 6.112, 23.681], [9.908, 2.604, 23.682], [1.85, 6.109, 23.628], [7.923, 2.596, 19.966], [9.843, 5.912, 17.73], [3.216, 9.608, 22.154], [7.098, 9.61, 23.626], [5.804, 7.858, 23.256], [0.552, 4.354, 23.257], [4.326, 0.86, 21.87], [1.798, 7.859, 21.668], [0.551, 7.855, 23.255], [3.605, 9.758, 16.261], [2.513, 2.686, 16.068], [0.554, 0.855, 23.257], [8.467, 9.607, 22.154], [0.354, 3.971, 17.618], [5.697, 6.197, 19.804], [9.578, 0.856, 21.869], [4.378, 2.661, 17.324], [7.049, 7.855, 21.668], [5.543, 1.842, 16.048], [1.85, 9.607, 23.627], [0.554, 9.693, 19.63], [7.1, 6.11, 23.628], [0.495, 5.907, 19.497], [2.982, 9.742, 19.981], [7.01, 4.535, 19.579], [0.878, 6.13, 16.386], [0.269, 2.647, 19.88], [1.577, 7.741, 19.503], [1.688, 4.268, 19.541], [3.215, 6.111, 22.154], [5.801, 0.858, 23.256], [4.658, 9.608, 23.681], [7.096, 2.607, 23.626], [4.09, 9.808, 18.298], [9.722, 9.75, 18.114], [9.909, 6.105, 23.679], [1.798, 4.358, 21.671], [8.278, 0.881, 18.074], [8.465, 2.605, 22.155], [8.466, 6.106, 22.154], [4.656, 2.611, 23.682], [5.709, 9.373, 19.468], [2.888, 2.613, 20.047], [10.434, 7.82, 18.203], [9.576, 4.354, 21.87], [8.384, 4.346, 18.062], [3.216, 2.61, 22.154], [7.048, 0.857, 21.67], [0.119, 4.0, 14.847], [5.801, 4.359, 23.258], [9.436, 2.584, 18.395], [7.046, 4.359, 21.671], [8.264, 6.204, 19.913], [1.799, 0.86, 21.669], [9.577, 7.857, 21.867], [6.986, 7.817, 19.534], [7.922, 8.673, 17.81], [2.983, 5.986, 20.013], [6.926, 0.652, 19.558], [2.816, 4.528, 17.879], [4.327, 7.86, 21.867], [9.908, 9.605, 23.681], [1.616, 0.996, 19.574], [2.306, 8.274, 14.008], [4.345, 5.907, 18.289], [6.042, 7.117, 17.522], [0.474, 7.907, 15.198], [5.352, 3.94, 18.678], [2.881, 0.967, 17.95], [8.201, 4.444, 13.663], [6.795, 0.519, 15.113], [1.807, 3.282, 11.801], [8.726, 1.241, 15.078], [6.583, 8.882, 15.58], [4.442, 8.6, 14.784], [2.904, 5.007, 14.539], [1.134, 0.673, 14.078], [2.096, 6.334, 13.07], [3.224, 7.772, 18.221], [3.533, 6.811, 11.758], [1.546, 4.258, 16.036], [4.967, 6.644, 14.598], [5.278, 1.136, 18.57], [1.74, 9.902, 12.374], [1.801, 0.607, 16.066], [8.483, 6.77, 16.274], [9.737, 0.772, 13.678]]}, "structure_after_r2SCAN": {"cell_angstrom": [10.5, 10.5, 29.0], "elements": "Si Si O O O O Si Si O Si Si Si O O Si O O O O O Si Si Si O Si Si O O Si Si O Si O O O O O Si Si O O O O O O O O O O O Si O Si O O O Si O O O Si O O O O O O O O Si Si O O O O O O O O Hf Hf O Hf Hf O O Hf O O Hf Hf O O O Hf O O O O O O O Hf O O Hf Hf Hf Hf O O Hf Hf O O O Hf Hf O O O O O O Hf O O Hf Hf O O O O Hf O O Hf O O O Hf O Hf O In O O O In O O O In O O In O O Ti O O In In O Ti", "tags": "010100010111011111010101011000001110111100011011101101011010000110011010122222112222222112211212121211111112222112212221112122121212211111221111111111111111111111111", "positions_angstrom": [[0.085, 1.847, 6.389], [1.035, 8.089, 9.419], [5.733, 1.923, 9.052], [10.388, 4.74, 12.142], [9.48, 2.924, 5.758], [9.494, 8.159, 6.329], [8.336, 3.964, 6.385], [8.806, 9.048, 12.343], [6.788, 7.422, 6.1], [2.809, 2.165, 11.119], [6.762, 1.897, 10.362], [4.933, 0.351, 12.142], [6.843, 3.628, 5.81], [5.501, 4.043, 13.839], [4.498, 8.031, 11.239], [4.79, 4.804, 16.202], [5.982, 8.087, 11.873], [10.252, 9.336, 13.08], [8.656, 5.58, 6.281], [8.151, 7.683, 12.974], [0.212, 9.227, 6.68], [0.191, 3.286, 11.505], [4.4, 2.756, 8.657], [1.95, 0.869, 10.766], [8.275, 7.118, 6.761], [8.852, 7.423, 9.793], [1.312, 8.468, 10.944], [4.267, 8.167, 5.318], [3.259, 9.254, 6.068], [3.869, 7.798, 8.436], [1.657, 8.867, 5.957], [5.261, 3.991, 6.071], [0.246, 9.732, 16.059], [8.009, 6.425, 10.717], [0.009, 6.506, 13.685], [4.216, 2.88, 5.446], [3.961, 9.548, 11.712], [7.359, 7.854, 16.372], [7.111, 6.934, 11.962], [3.564, 3.076, 9.985], [1.594, 2.156, 5.84], [10.28, 0.24, 6.193], [2.362, 7.375, 8.864], [4.824, 8.05, 9.677], [8.145, 10.427, 12.892], [8.092, 7.309, 8.381], [8.248, 1.781, 9.705], [3.984, 1.66, 12.159], [6.793, 3.068, 11.582], [3.715, 9.208, 7.639], [6.743, 4.201, 12.783], [8.844, 8.822, 10.707], [5.203, 6.975, 5.997], [6.282, 5.606, 12.18], [8.313, 3.641, 7.966], [8.344, 9.686, 19.815], [9.801, 4.983, 13.628], [0.012, 2.103, 7.991], [10.362, 6.956, 9.506], [4.516, 6.73, 7.437], [3.172, 1.799, 6.117], [5.078, 5.465, 5.372], [3.427, 1.845, 7.728], [9.888, 2.125, 12.294], [10.178, 3.486, 9.998], [3.462, 0.288, 5.561], [4.916, 3.97, 7.684], [5.304, 10.427, 13.653], [6.185, 0.581, 11.155], [9.313, 2.744, 8.859], [4.594, 5.186, 14.643], [0.502, 9.185, 8.299], [0.379, 1.21, 17.627], [4.416, 4.48, 21.624], [1.94, 2.725, 23.382], [4.749, 6.23, 23.436], [9.999, 2.723, 23.437], [1.94, 6.228, 23.383], [8.01, 2.715, 19.724], [9.931, 6.019, 17.552], [3.306, 9.727, 21.909], [7.189, 9.729, 23.381], [5.894, 7.976, 23.011], [0.642, 4.472, 23.012], [4.416, 0.978, 21.625], [1.888, 7.978, 21.424], [0.641, 7.974, 23.01], [3.659, 9.856, 16.059], [2.577, 2.793, 15.857], [0.645, 0.973, 23.012], [8.557, 9.726, 21.909], [0.444, 4.092, 17.45], [5.79, 6.308, 19.589], [9.669, 0.975, 21.624], [4.433, 2.768, 17.13], [7.139, 7.974, 21.424], [5.593, 1.922, 15.87], [1.94, 9.725, 23.382], [0.646, 9.808, 19.409], [7.19, 6.229, 23.384], [0.586, 6.04, 19.292], [3.073, 9.844, 19.745], [7.094, 4.649, 19.333], [0.981, 6.234, 16.218], [0.333, 2.754, 19.66], [1.69, 7.861, 19.262], [1.754, 4.379, 19.31], [3.305, 6.23, 21.909], [5.891, 0.976, 23.012], [4.748, 9.726, 23.436], [7.186, 2.725, 23.381], [4.177, 9.931, 18.073], [9.801, 9.858, 17.908], [9.999, 6.224, 23.434], [1.889, 4.477, 21.426], [8.339, 0.984, 17.844], [8.556, 2.723, 21.91], [8.556, 6.224, 21.909], [4.746, 2.73, 23.437], [5.819, 9.475, 19.17], [2.972, 2.733, 19.795], [10.563, 7.943, 17.96], [9.666, 4.472, 21.625], [8.46, 4.461, 17.816], [3.306, 2.729, 21.909], [7.138, 0.976, 21.425], [0.128, 4.113, 14.74], [5.891, 4.478, 23.013], [9.506, 2.693, 18.154], [7.136, 4.478, 21.426], [8.375, 6.32, 19.65], [1.889, 0.979, 21.424], [9.667, 7.975, 21.622], [7.082, 7.916, 19.292], [8.038, 8.746, 17.58], [3.072, 6.104, 19.776], [7.004, 0.766, 19.324], [2.887, 4.636, 17.662], [4.417, 7.978, 21.622], [9.999, 9.724, 23.436], [1.684, 1.116, 19.345], [2.315, 8.341, 13.876], [4.441, 6.007, 18.067], [6.196, 7.137, 17.3], [0.49, 7.989, 15.073], [5.43, 4.057, 18.464], [2.952, 1.081, 17.726], [8.21, 4.535, 13.537], [6.848, 0.586, 14.942], [1.796, 3.253, 11.767], [8.782, 1.348, 14.993], [6.641, 8.959, 15.407], [4.463, 8.647, 14.616], [2.919, 5.138, 14.356], [1.179, 0.777, 13.896], [2.022, 6.452, 12.856], [3.334, 7.883, 17.979], [3.594, 6.808, 11.672], [1.63, 4.378, 15.842], [5.044, 6.72, 14.426], [5.333, 1.265, 18.399], [1.747, 9.936, 12.275], [1.887, 0.711, 15.85], [8.634, 6.892, 16.021], [9.763, 0.842, 13.602]]}, "run_times": ["melt and quench of 2 cells with the learned potential PET-MAD, 64 runs (165 atoms): 2,012 to 5,506 s each on 4 vCPUs (AMD EPYC, Intel Xeon).", "r²SCAN relaxation, 127 runs (165 atoms): 102 to 1,129 s each on 16 vCPUs (AMD EPYC, Intel Xeon).", "HSE06 single point, 4 runs (165 atoms): 474 to 1,427 s each on 16 vCPUs (AMD EPYC, Intel Xeon)."]}